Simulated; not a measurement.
{"material": "Pnma CoB(110) on Fm-3m TaC(100)", "family": "joints between two conductors", "design": {"substrate": "TaC", "film": "CoB", "fit": 1}, "method": "One abrupt interface between two stoichiometric slabs in vacuum, at 0 K, with the film strained to the substrate. Indices are on the axes of each space group's standard setting. Each crystal was relaxed beforehand in r²SCAN+rVV10 in VASP. The learned potential PET-MAD ranked its faces and endings, and with D3 chose the arrangement, and but for magnetic metals and some other magnets set the film's thinning and inner displacements and each slab's far face, which DFT holds as they are. r²SCAN+rVV10 in our DFT code (PAW, 480 eV, dipole correction) relaxed up to 6 Å on each side of the interface, and the same atoms of each slab alone, for up to three pairs of endings. The values are those of the pair with the highest work of separation less the cost of its two cuts, which is the potential's less what the bare slabs gain in DFT.", "check_against_measurements": {"summary": "The works were compared with published values for 30 pairs. The 6 pairs of solid elements, whose values rest on estimated surface energies, were 0.27 J/m² off (root mean square), but the 24 of a metal on a carbide, nitride or boride, mostly measured as liquid drops and then raised by 28% (the median by which the solid metals' calculated surface energies exceed their liquids' measured surface tensions), were 1.3 J/m² too high on average, and their differences hardly beat predicting none (1.15 against 1.26 J/m²). The work functions of 41 faces, nearly all of elements, were 0.31 eV off, and 0.11 eV too low on average. Works between other compounds, and the distance, are unchecked. About a fifth of the library was added after this comparison: most of its magnets, ordered alloys and semimetals, every crystal of over 24 atoms, and those with Pr, Nd or a noble gas.", "properties": {"work of separation": {"bar": "missed, with an error in a change of 1.18 J/m², against a bar of 0.45 and 1.44 for predicting no change", "least_change_taken_as_resolved": "1.45 J/m²"}, "contact potential": {"bar": "missed, with an error in a change of 0.41 eV, against a bar of 0.30 and 0.82 for predicting no change", "least_change_taken_as_resolved": "0.45 eV"}}}, "warnings": ["Nothing tests how far the two crystals would react in time, or whether this interface could be grown. Other faces, endings or oxygen contents can give very different values."], "caution": "Some of these results are doubtful; see the notes after them.", "substrate": {"formula": "TaC", "space_group": "Fm-3m", "lattice_lengths_A": [4.455, 4.455, 4.455], "face": "(100)", "cells_in_the_ending": 1, "outer_planes_before_relaxing": "TaC, TaC at 2.2 Å", "on_the_relaxed_bare_face": "each element's outermost atom lies at a depth of 0.0 Å for C and 0.2 Å for Ta", "bare_work_function_eV": 3.63}, "film": {"formula": "CoB", "space_group": "Pnma", "lattice_lengths_A": [5.106, 3.041, 3.88], "face": "(110)", "cells_in_the_ending": 1, "outer_planes_before_relaxing": "B, Co at 0.4 Å, Co at 0.8 Å, B₂ at 1.2 Å (the cut goes through a plane of B₂, and leaves it partly filled, with B)", "on_the_relaxed_bare_face": "each element's outermost atom lies at a depth of 0.0 Å for B and 0.3 Å for Co", "note": "The lattice lengths are the unstrained crystal's, and the bare levels the strained film's.", "bare_work_function_eV": 5.28}, "fit": "3 cells of CoB(110) on 7 of TaC(100), with [1-11] along [01-3], in 69.5 Å² and 180 atoms; the film is strained by +3.9% and −3.3% in the plane and +0.3% along its normal", "values": {"work_of_separation_J_per_m2": 3.2, "shortest_distance_across_A": 1.6, "contact_potential_eV": 1.66}, "standard_errors": {}, "definitions": {"work_of_separation_J_per_m2": "The energy to part the interface into two relaxed slabs, with the film still strained.", "shortest_distance_across_A": "The shortest distance between an atom of the substrate and one of the film.", "contact_potential_eV": "The film's work function less the substrate's, on the bare faces that join."}, "search": ["the learned potential PET-MAD, with D3's dispersion, relaxed 32 placings of 2 pairs of endings, and has a work of separation of 3.37 J/m² for this one", "TaC ends, before relaxing and in one cell of its face, in TaC, TaC at 2.2 Å", "CoB ends, before relaxing and in one cell of its face, in B, Co at 0.4 Å, Co at 0.8 Å, B₂ at 1.2 Å (the cut goes through a plane of B₂, and leaves it partly filled, with B)"], "other_endings": ["in the same DFT with CoB ending in Co, B₂ at 0.5 Å, Co at 0.9 Å, Co at 1.3 Å, which ranks 0.11 J/m² behind: contact potential +1.64 eV and work of separation 3.00 J/m², with a bare work function of 5.27 eV for CoB and B–C nearest across (its joined cell's furthest atom, of Co, moved 0.80 Å)"], "bonding": "shortest distance across 1.60 Å (B–C, the film's atom first); contacts within 1.17 times their covalent radii and 0.7 Å of both atoms' shortest: B–C 2.9 per nm² at 1.60–1.71 Å, Co–C 8.6 per nm² at 1.88–2.18 Å, B–Ta 13.0 per nm² at 2.27–2.84 Å, Co–Ta 10.1 per nm² at 2.49–3.15 Å", "structure": {"cell_A": [[3.15, 6.301, 0.0], [-9.451, 3.15, 0.0], [0.0, 0.0, 35.84]], "symbols": "Ta C Ta C Ta C Ta C Ta C Ta C Ta C Ta C Ta C Ta C Ta C Ta C Ta C Ta C Ta C Ta C Ta C Ta C Ta C Ta C Ta C Ta C Ta C Ta C Ta C Ta C Ta C Ta C Ta C Ta C Ta C Ta C Ta C Ta C Ta C Ta C Ta C Ta C Ta C Ta C Ta C Ta C B Co Co B B Co Co B B Co Co B B Co Co B B Co Co B B Co Co B B Co Co B B Co Co B B Co Co B B Co Co B B Co Co B B Co Co B B Co Co B B Co Co B B Co Co B B Co Co B B Co Co B B Co Co B B Co Co B B Co Co B B Co Co B B Co Co B B Co Co B B Co Co B", "substrate_atoms": 84, "positions_from_the_learned_potential_A": [[-4.72, 4.73, 6.84], [-6.3, 6.3, 6.62], [-6.3, 3.15, 8.98], [-4.72, 4.73, 8.9], [-4.73, 4.73, 11.15], [-3.15, 3.15, 11.15], [-6.3, 3.14, 13.41], [-4.73, 4.73, 13.43], [-4.76, 4.71, 15.73], [-6.3, 3.13, 15.71], [-6.38, 3.13, 17.95], [-4.76, 4.71, 18.06], [-4.72, 7.88, 6.84], [-9.45, 3.15, 6.62], [-6.3, 6.3, 8.98], [-4.72, 7.88, 8.9], [-4.73, 7.88, 11.15], [-3.15, 6.3, 11.15], [-6.29, 6.29, 13.37], [-4.72, 7.87, 13.4], [-4.7, 7.84, 15.64], [-6.3, 6.31, 15.61], [-6.46, 6.29, 17.76], [-4.72, 7.75, 18.06], [-1.57, 4.73, 6.84], [-3.15, 6.3, 6.62], [-3.15, 3.15, 8.98], [-1.57, 4.73, 8.9], [-1.58, 4.73, 11.15], [-0.0, 3.15, 11.15], [-3.16, 3.17, 13.38], [-1.57, 4.72, 13.36], [-1.56, 4.73, 15.59], [-3.16, 3.18, 15.63], [-3.2, 3.13, 17.82], [-1.52, 4.72, 17.79], [-4.72, 1.58, 6.84], [-6.3, 3.15, 6.62], [-3.15, 6.3, 8.98], [-4.72, 1.58, 8.9], [-1.58, 7.88, 11.15], [-0.0, 6.3, 11.15], [-3.15, 6.29, 13.38], [-4.73, 1.58, 13.38], [-4.7, 1.6, 15.58], [-3.14, 6.29, 15.59], [-3.02, 6.36, 17.7], [-4.69, 1.57, 17.87], [-7.87, 4.73, 6.84], [0.0, 3.15, 6.62], [-9.45, 3.15, 8.98], [-7.88, 4.73, 8.9], [-7.88, 4.73, 11.15], [-6.3, 3.15, 11.15], [-6.29, 9.44, 13.33], [-7.87, 4.72, 13.32], [-7.83, 4.72, 15.49], [-6.3, 9.45, 15.48], [-9.4, 3.24, 17.56], [-7.92, 4.72, 17.73], [1.58, 4.73, 6.84], [0.0, 6.3, 6.62], [0.0, 3.15, 8.98], [1.58, 4.73, 8.9], [1.58, 4.73, 11.15], [-6.3, 6.3, 11.15], [-0.0, 3.14, 13.36], [1.57, 4.73, 13.35], [1.56, 4.73, 15.54], [0.0, 3.15, 15.58], [0.02, 3.13, 17.75], [1.55, 4.72, 17.77], [-1.57, 1.58, 6.84], [-3.15, 3.15, 6.62], [0.0, 6.3, 8.98], [-1.57, 1.58, 8.9], [-1.58, 1.58, 11.15], [3.15, 6.3, 11.15], [-0.02, 6.3, 13.37], [-1.58, 1.57, 13.34], [-1.62, 1.59, 15.51], [0.0, 6.3, 15.66], [0.11, 6.31, 17.92], [-1.56, 1.61, 17.66], [0.59, 2.99, 29.22], [-1.03, 4.3, 28.9], [0.38, 6.31, 28.51], [-1.18, 7.58, 28.34], [-1.0, 1.04, 28.18], [-2.59, 2.29, 27.75], [-0.05, 2.7, 27.31], [-1.65, 3.94, 27.03], [-0.35, 6.98, 26.79], [-5.14, 1.88, 26.39], [-1.43, 0.78, 26.09], [-3.06, 2.02, 25.7], [0.33, 1.83, 25.5], [-1.29, 3.06, 25.11], [-0.81, 6.71, 24.76], [-2.45, 7.92, 24.38], [-2.19, 1.48, 24.21], [-3.82, 2.7, 23.81], [-0.12, 1.59, 23.49], [-1.77, 2.78, 23.06], [-0.47, 5.79, 22.9], [-2.07, 7.02, 22.51], [-2.71, 1.18, 22.12], [-4.27, 2.4, 21.78], [-0.87, 2.28, 21.6], [-2.52, 3.45, 21.22], [-0.98, 5.45, 20.78], [-0.4, 3.5, 20.36], [0.65, 6.56, 20.29], [-4.18, 1.46, 19.8], [-1.48, 1.89, 19.55], [-1.65, 4.21, 19.3], [-1.51, 6.14, 29.22], [-3.13, 7.45, 28.9], [-4.87, 3.16, 28.51], [-6.43, 4.43, 28.34], [-3.1, 4.19, 28.18], [-4.69, 5.44, 27.75], [-2.15, 5.85, 27.31], [-3.75, 7.09, 27.03], [-5.6, 3.83, 26.79], [-7.24, 5.03, 26.39], [-3.53, 3.93, 26.09], [-5.16, 5.17, 25.7], [-1.77, 4.98, 25.5], [-3.39, 6.21, 25.11], [-6.06, 3.56, 24.76], [-7.7, 4.77, 24.38], [-4.29, 4.63, 24.21], [-5.92, 5.87, 23.8], [-2.21, 4.71, 23.46], [-3.85, 5.95, 23.11], [-5.7, 2.66, 22.91], [-7.31, 3.9, 22.57], [-4.75, 4.35, 22.15], [-6.36, 5.58, 21.78], [-2.97, 5.42, 21.65], [-4.61, 6.7, 21.32], [-6.18, 2.42, 20.9], [-2.64, 6.77, 20.47], [-4.45, 3.35, 20.29], [-5.93, 4.73, 19.9], [-3.52, 5.06, 19.74], [-4.77, 6.61, 19.34], [-6.77, 2.99, 29.22], [-8.38, 4.3, 28.9], [-6.97, 6.31, 28.51], [0.92, 4.43, 28.34], [-5.2, 7.34, 28.18], [2.66, 5.44, 27.75], [-7.4, 2.7, 27.31], [-9.0, 3.94, 27.03], [1.75, 3.83, 26.79], [0.12, 5.03, 26.39], [-5.63, 7.08, 26.09], [2.19, 5.17, 25.7], [-3.87, 8.13, 25.5], [-8.64, 3.06, 25.11], [1.29, 3.56, 24.76], [-0.35, 4.77, 24.38], [-6.39, 7.78, 24.21], [1.42, 5.86, 23.8], [-4.31, 7.89, 23.49], [-5.97, 9.11, 23.11], [-7.81, 5.82, 22.89], [0.03, 3.87, 22.5], [-6.89, 7.52, 22.11], [0.93, 5.54, 21.76], [-5.05, 8.64, 21.67], [-0.39, 0.41, 21.33], [-8.2, 5.53, 20.86], [-7.67, 3.67, 20.49], [-6.47, 6.6, 20.27], [1.31, 4.56, 19.74], [-5.54, 8.41, 19.73], [2.21, 6.29, 19.58]], "relaxed_positions_A": [[-4.72, 4.73, 6.84], [-6.3, 6.3, 6.62], [-6.3, 3.15, 8.98], [-4.72, 4.73, 8.9], [-4.73, 4.73, 11.15], [-3.15, 3.15, 11.15], [-6.29, 3.14, 13.4], [-4.72, 4.72, 13.4], [-4.74, 4.73, 15.66], [-6.3, 3.15, 15.67], [-6.38, 3.13, 17.88], [-4.75, 4.69, 18.05], [-4.72, 7.88, 6.84], [-9.45, 3.15, 6.62], [-6.3, 6.3, 8.98], [-4.72, 7.88, 8.9], [-4.73, 7.88, 11.15], [-3.15, 6.3, 11.15], [-6.29, 6.29, 13.39], [-4.72, 7.88, 13.38], [-4.7, 7.84, 15.62], [-6.3, 6.3, 15.61], [-6.48, 6.27, 17.76], [-4.7, 7.76, 18.1], [-1.57, 4.73, 6.84], [-3.15, 6.3, 6.62], [-3.15, 3.15, 8.98], [-1.57, 4.73, 8.9], [-1.58, 4.73, 11.15], [0.0, 3.15, 11.15], [-3.16, 3.17, 13.38], [-1.57, 4.73, 13.36], [-1.58, 4.73, 15.6], [-3.16, 3.16, 15.64], [-3.2, 3.12, 17.83], [-1.51, 4.73, 17.79], [-4.72, 1.58, 6.84], [-6.3, 3.15, 6.62], [-3.15, 6.3, 8.98], [-4.72, 1.58, 8.9], [-1.58, 7.88, 11.15], [0.0, 6.3, 11.15], [-3.15, 6.31, 13.41], [-4.72, 1.57, 13.38], [-4.71, 1.6, 15.59], [-3.14, 6.29, 15.6], [-3.01, 6.38, 17.72], [-4.68, 1.57, 17.89], [-7.87, 4.73, 6.84], [0.0, 3.15, 6.62], [-9.45, 3.15, 8.98], [-7.88, 4.73, 8.9], [-7.88, 4.73, 11.15], [-6.3, 3.15, 11.15], [-6.3, 9.44, 13.37], [-7.88, 4.73, 13.33], [-7.85, 4.7, 15.51], [-6.3, 9.44, 15.53], [-9.41, 3.25, 17.63], [-7.92, 4.72, 17.75], [1.58, 4.73, 6.84], [0.0, 6.3, 6.62], [0.0, 3.15, 8.98], [1.58, 4.73, 8.9], [1.58, 4.73, 11.15], [-6.3, 6.3, 11.15], [-0.0, 3.15, 13.36], [1.57, 4.72, 13.36], [1.57, 4.74, 15.56], [-0.0, 3.16, 15.58], [0.02, 3.13, 17.76], [1.54, 4.7, 17.8], [-1.57, 1.58, 6.84], [-3.15, 3.15, 6.62], [0.0, 6.3, 8.98], [-1.57, 1.58, 8.9], [-1.58, 1.58, 11.15], [3.15, 6.3, 11.15], [-0.01, 6.31, 13.36], [-1.58, 1.58, 13.35], [-1.6, 1.6, 15.56], [0.01, 6.3, 15.63], [0.11, 6.3, 17.89], [-1.56, 1.6, 17.69], [0.55, 2.93, 29.29], [-1.06, 4.24, 28.97], [0.35, 6.26, 28.58], [-1.21, 7.52, 28.4], [-1.04, 0.98, 28.25], [-2.62, 2.23, 27.82], [-0.08, 2.64, 27.38], [-1.68, 3.88, 27.1], [-0.38, 6.92, 26.86], [-5.17, 1.82, 26.46], [-1.46, 0.72, 26.15], [-3.1, 1.96, 25.77], [0.29, 1.77, 25.57], [-1.32, 3.0, 25.18], [-0.84, 6.65, 24.83], [-2.48, 7.86, 24.45], [-2.22, 1.42, 24.28], [-3.84, 2.64, 23.87], [-0.16, 1.55, 23.55], [-1.8, 2.74, 23.11], [-0.5, 5.76, 22.96], [-2.1, 6.99, 22.56], [-2.72, 1.12, 22.17], [-4.29, 2.35, 21.82], [-0.87, 2.26, 21.65], [-2.54, 3.4, 21.26], [-1.0, 5.41, 20.83], [-0.42, 3.47, 20.4], [0.61, 6.53, 20.32], [-4.19, 1.4, 19.81], [-1.46, 1.85, 19.55], [-1.64, 4.21, 19.31], [-1.55, 6.08, 29.29], [-3.16, 7.39, 28.97], [-4.9, 3.11, 28.58], [-6.46, 4.37, 28.4], [-3.14, 4.13, 28.25], [-4.72, 5.38, 27.82], [-2.18, 5.79, 27.38], [-3.78, 7.03, 27.1], [-5.63, 3.77, 26.86], [-7.27, 4.97, 26.46], [-3.56, 3.87, 26.15], [-5.2, 5.11, 25.77], [-1.81, 4.92, 25.57], [-3.42, 6.15, 25.18], [-6.09, 3.5, 24.83], [-7.73, 4.71, 24.45], [-4.32, 4.57, 24.28], [-5.94, 5.81, 23.86], [-2.25, 4.67, 23.52], [-3.88, 5.91, 23.16], [-5.73, 2.63, 22.96], [-7.33, 3.88, 22.62], [-4.76, 4.3, 22.2], [-6.37, 5.53, 21.82], [-2.98, 5.35, 21.69], [-4.59, 6.64, 21.34], [-6.19, 2.38, 20.93], [-2.64, 6.71, 20.51], [-4.44, 3.31, 20.34], [-5.92, 4.71, 19.9], [-3.53, 5.01, 19.74], [-4.74, 6.59, 19.35], [-6.8, 2.93, 29.29], [-8.41, 4.24, 28.97], [-7.0, 6.26, 28.58], [0.89, 4.37, 28.4], [-5.24, 7.28, 28.25], [2.63, 5.38, 27.82], [-7.43, 2.64, 27.38], [-9.03, 3.88, 27.1], [1.72, 3.77, 26.86], [0.08, 4.97, 26.46], [-5.66, 7.02, 26.15], [2.16, 5.11, 25.77], [-3.91, 8.07, 25.57], [-8.67, 3.0, 25.18], [1.26, 3.5, 24.83], [-0.38, 4.71, 24.45], [-6.42, 7.72, 24.28], [1.4, 5.79, 23.86], [-4.35, 7.84, 23.54], [-5.99, 9.07, 23.17], [-7.84, 5.79, 22.95], [0.0, 3.85, 22.57], [-6.89, 7.48, 22.16], [0.92, 5.49, 21.79], [-5.03, 8.58, 21.72], [-0.35, 0.38, 21.39], [-8.22, 5.5, 20.92], [-7.67, 3.65, 20.55], [-6.47, 6.57, 20.32], [1.3, 4.52, 19.77], [-5.57, 8.38, 19.77], [2.21, 6.25, 19.67]], "largest_force_eV_per_A": 0.07}, "notes_on_the_results": {"warnings": ["The joined cell has rearranged, moving an atom of B in CoB by 1.6 Å, and another search could end elsewhere."]}, "run_times": ["structure search with the learned potential PET-MAD and D3 (180 atoms): 300 s on 16 vCPUs (AMD EPYC).", "r²SCAN+rVV10 relaxation of a slab in our DFT code, 5 runs (84 to 180 atoms): 84 to 698 s each on 16 vCPUs (AMD EPYC, Intel Xeon).", "r²SCAN+rVV10 single point of a slab in our DFT code, 5 runs (84 to 180 atoms): 75 to 524 s each on 16 vCPUs (AMD EPYC)."]}